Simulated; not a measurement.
{"formula": "BaSi(BO3)2", "space_group": "R-3", "property": "refractive index and optical absorption", "method": {"name": "r²SCAN by independent particles, moved to HSE06's gap, without excitons, local fields, phonons or spin–orbit coupling", "program": "dft", "known_error": "In our tests on 54 crystals with direct gaps over 1.2 eV, it missed the refractive index measured below the gap by 3% on average, while Abbe numbers were about a quarter too high, and absorption near the edge was often only half the measured."}, "notes": ["The onsets share the error of HSE06's gap. In our tests on 19 crystals other than halides to which it gave over 6 eV, HSE06 missed the measured gap, mostly an edge of absorption, by 0.65 eV on average, and was usually too narrow.", "Coordinates of k are in the reciprocal axes of the conventional cell.", "The remaining notes are on the crystal's structure and ground state.", "The gap in r²SCAN is typically 20 to 30% too narrow, by our tests."], "values": {"refractive_index_at_long_wavelengths": 1.7, "electronic_permittivity": 2.9, "refractive_index_at_589_nm": 1.72, "refractive_index_at_589_nm_by_polarisation": {"across c": 1.73, "along c": 1.69}, "birefringence_at_long_wavelengths": 0.041, "birefringence_at_589_nm": 0.043, "abbe_number": 74, "onset_of_direct_absorption_at_1_per_μm_eV": 7.23, "onset_above_band_gap_eV": 0.55, "onset_of_direct_absorption_at_10_per_μm_eV": 7.8, "direct_absorption_at_589_nm_per_μm": 0, "efficiency_of_an_ideal_solar_cell_0.5_μm_thick_by_direct_absorption_percent": 0.0}, "structure": {"cell": {"a": 4.76, "c": 16.853}, "sites": [["Ba", "3a", 0, 0, 0], ["Si", "3b", 0, 0, 0.5], ["B", "6c", 0, 0, 0.2232], ["O", "18f", 0.0097, 0.4391, 0.8953]], "relaxed_in": "r²SCAN", "starting_structure": "a calculated one from the Open Quantum Materials Database"}, "ground_state": {"method": "r²SCAN", "program": "dft", "energy_above_hull_meV_per_atom": 102, "magnetic_order": "none"}, "notes_on_the_results": {"notes": ["Every transition is moved up by 1.18 eV, which makes the least direct gap 6.72 eV, as in HSE06. The band gap in HSE06 is 6.68 eV, and without phonons nothing is absorbed between the two.", "The transition across r²SCAN's least direct gap, at a point near k = (0, 0, 1.11), is weak: its Kane energy 2|p|²/m is 0.01 eV, as a mean over polarisations (0.00 across c and 0.04 along c). The first transition at that point whose mean Kane energy is 1 eV or more lies 2.39 eV higher.", "Direct absorption that is under 1 per μm, but can still matter in a thick piece, begins at the least direct gap of 6.72 eV.", "The polarisations' onsets lie close together: their spread, from where one reaches 1 per μm to where all do, is 0.08 eV.", "Up to 14 eV, the mean ε₂, smoothed by 0.1 eV, has peaks of 3.3 at 11.3 eV, 3.2 at 12.0 eV and 2.8 at 13.3 eV."]}, "run_times": {"this_property": ["HSE06 single point with band energies (10 atoms, 4×4×4 k-mesh, bands at 2 k-points): 10 s on 16 vCPUs (AMD EPYC).", "r²SCAN single point with independent-particle optics (10 atoms, 196 k-points, 62 bands, k·p interpolation between the k-points): 23 s on 4 vCPUs (AMD EPYC).", "r²SCAN single point with independent-particle optics (10 atoms, 196 k-points, 1 k-point for the optics, 25 empty bands): 8 s on 4 vCPUs (AMD EPYC).", "Together these used 4.7 vCPU-minutes."]}}